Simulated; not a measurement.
{"formula": "SrCo4Si6", "space_group": "I-42m", "property": "optical response and colour of a metal", "method": {"name": "r²SCAN", "program": "dft", "known_error": "In our tests on 21 metals, its reflectance near 633 nm missed the measured one by 4 percentage points in the median, but by 19 to 28 in copper, TiN and AuAl₂, and in an earlier test by 38 in VN."}, "notes": ["The spectrum is that of independent particles, without local fields or spin–orbit coupling. The free electrons' damping isn't calculated, but taken as 0.1 eV. The transitions between bands are smeared by 0.1 eV, and their lifetimes, which would smooth peaks and dips, are left out.", "A reflectance is a flat surface's at normal incidence, and the colour is that of its mirror reflection in daylight. They and ε are means over polarisations. The film is free-standing and has that mean ε, and the sunlight is AM1.5G. The sphere is far smaller than the wavelength, and a value for a range is a mean over photon energy.", "The lowest plasmon is taken as the first energy at which ε₁ rises through zero with an ε₂ under 2, or under 5 if that zero is sharp. The strongest peak of energy loss can lie far higher. Over 8 eV ε₁ often grazes zero, so the plasmon can be many eV wide, and another zero could have counted. Its energy hasn't been tested against measurement.", "The remaining notes are on the crystal's structure and ground state.", "r²SCAN puts the magnetic metals Cr, Fe and Co too low in energy beside many of their compounds, so one that has been made can seem unstable, most of all where that element is among its competing phases."], "structure": {"cell": {"a": 6.115, "c": 8.249}, "sites": [["Sr", "2a", 0, 0, 0], ["Co", "8i", 0.1661, 0.1661, 0.4088], ["Si", "4c", 0, 0.5, 0], ["Si", "8i", 0.1845, 0.1845, 0.6913]], "relaxed_in": "r²SCAN", "starting_structure": "a calculated one from the Alexandria database"}, "values": {"unscreened_plasma_energy_of_free_electrons_eV": 2.49, "least_unscreened_plasma_energy_over_polarisations_eV": 1.52, "polarisation_of_plasmon_and_onset": "across c", "lowest_plasmon_eV": 18.81, "interband_onset_eV": null, "reflectance_percent": {"450 nm": 51, "550 nm": 49, "633 nm": 48, "650 nm": 48}, "permittivity_at_633_nm": {"ε1": 19, "ε2": 18}, "interband_ε2": {"0.5 eV": 31, "0.75 eV": 11, "1 eV": 6.2, "1.25 eV": 7.8, "1.5 eV": 10, "2 eV": 18, "3 eV": 19, "5 eV": 11}, "colour_CIELAB": {"L*": 75, "a*": -1, "b*": -2, "C*": 2}, "sunlight_absorbed_by_an_opaque_piece_percent": 54, "daylight_through_a_10_nm_film_percent": 20, "width_of_hyperbolic_range_eV": 0.0, "absorption_of_a_small_sphere_in_water_um2_per_um3": {"400 to 700 nm": 8.3, "700 to 1350 nm": 2.8}, "mean_interband_ε2_from_800_to_2500_nm": 11}, "ground_state": {"method": "r²SCAN", "program": "dft", "energy_above_hull_meV_per_atom": 163, "magnetic_order": "none"}, "notes_on_the_results": {"notes": ["The free electrons' plasma energy is 2.49 eV (2.9 across c and 1.5 along c). The plasmon is given for light polarised across c, where the crystal conducts best. That polarisation's ε₁ first rises through zero at 0.82 eV, but with an ε₂ of 10 that is too damped to count as a plasmon. The lowest zero that is sharp, or has little loss, is the plasmon at 18.81 eV.", "Up to 8 eV, the mean ε₂ of the transitions between bands has a local peak of 23 at 2.5 eV. For light polarised across c, the ε₂ of the transitions between bands is already over 1 at 0.3 eV, the lowest energy that is looked at, so no onset is given. A clear window, in which it stays under 1 just above the plasmon, is looked for only where the plasmon lies under 5 eV.", "Between 0.5 and 5 eV, a small sphere of it in water absorbs with its most prominent peak at 0.80 eV, where its cross-section for each volume is 6.1 μm² per μm³ and ε is −1.7 + 11i for the polarisation that absorbs most. By 5 eV that cross-section has risen further, to 48. The sphere's plasmon needs ε₁ near −3.5 and a small ε₂.", "From 0.3 eV, the lowest energy that is looked at, to 0.82 eV, ε₁ is negative for one polarisation and positive for another, and that is the widest of several such stretches. But to count as hyperbolic it has to be larger in size than ε₂ in both, and no such range is 0.05 eV wide. Within that stretch it comes nearest at 0.35 eV, where ε is −29 + 53i across c and 14 + 25i along c."]}, "run_times": {"this_property": ["r²SCAN single point with independent-particle optics (11 atoms, 384 k-points, 192-point k-mesh for the optics, 126 bands, k·p interpolation between the k-points): 85 s on 4 vCPUs (Intel Xeon)."]}}